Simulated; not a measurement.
{"formula": "TaPt6Zn", "space_group": "P4/mmm", "property": "Bader charges", "method": {"name": "r²SCAN, with Bader's analysis of the density", "program": "our DFT code", "known_error": "In our tests on over 100 crystals, our DFT code's and VASP's mean charges of an element differed by 0.01 e in the median, and by about 0.3 e at most, in perchlorates, where our DFT code's match a calculation with all the electrons."}, "notes": ["Sites are numbered by element in the order of the structure's list, and are given only where an element's atoms differ by 0.05 e or more.", "A Bader charge is not an oxidation state: in a salt it's usually smaller, and in an alloy it also counts how the atoms share the space.", "Our own script averages the atoms' charges, and gives any maximum of the density on a bond between two like atoms of a non-metal or metalloid to those atoms.", "Electrons between the atoms, as in an electride, count as an atom's unless the density has a maximum there.", "The values leave out spin–orbit coupling."], "structure": {"cell": {"a": 3.951, "c": 7.786}, "sites": [["Ta", "1a", 0, 0, 0], ["Pt", "1c", 0.5, 0.5, 0], ["Pt", "1d", 0.5, 0.5, 0.5], ["Pt", "4i", 0, 0.5, 0.2473], ["Zn", "1b", 0, 0, 0.5]], "relaxed_in": "r²SCAN", "starting_structure": "a calculated one from the Alexandria database"}, "values": {"mean_charges_e": {"Ta": 1.89, "Pt": -0.44, "Zn": 0.75}, "charges_of_unlike_sites_e": {"Pt1": -0.54, "Pt2": -0.33, "Pt3": -0.45}, "mean_basin_volumes_Å3": {"Ta": 11.4, "Pt": 16.6, "Zn": 10.3}}, "ground_state": {"method": "r²SCAN", "program": "our DFT code", "energy_above_hull_meV_per_atom": 0, "magnetic_order": "none"}, "run_times": {"this_property": ["Our DFT code, r²SCAN single point with Bader charges (8 atoms, 810 k-points): 25 s on 4 vCPUs (AMD EPYC)."]}}